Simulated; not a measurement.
{"formula": "YInV2O8", "space_group": "I-4m2", "property": "piezoelectric response", "method": {"name": "r²SCAN, from the Berry phases and stresses of strained cells, the Born charges and the vibrations at Γ, at 0 K", "program": "dft", "known_error": "In our tests of r²SCAN on three crystals like wurtzite, d₃₃ was 2 to 20% from the measured one, and a soft crystal's coefficients, or those whose electrons' and atoms' parts largely cancel, can be much further off."}, "notes": ["The coefficients are the independent ones of one domain, in Voigt's notation, with x along a and y in the plane of a and b. e is for a held strain, and d for a free crystal. Both change sign in the inverted crystal.", "The remaining notes are on the crystal's structure and ground state.", "In our tests on thirteen oxides of pentavalent V, the gap in r²SCAN was from 13% narrower than the measured one to 30% wider, and more often wider."], "values": {"largest_longitudinal_e_C_per_m2": null, "largest_longitudinal_d_pC_per_N": null, "largest_shear_d_pC_per_N": null, "size_of_hydrostatic_d_pC_per_N": null, "largest_longitudinal_g_mV_m_per_N": null, "largest_thickness_coupling_k2_percent": null, "largest_shear_thickness_coupling_k2_percent": null, "largest_clamped_film_e31f_C_per_m2": null, "largest_harvesting_figure_GPa": null, "e_C_per_m2": null, "d_pC_per_N": null}, "structure": {"cell": {"a": 6.983, "c": 6.282}, "sites": [["Y", "2a", 0, 0, 0], ["In", "2c", 0, 0.5, 0.25], ["V", "2b", 0, 0, 0.5], ["V", "2d", 0, 0.5, 0.75], ["O", "8i", 0.1905, 0, 0.6718], ["O", "8i", 0.3134, 0, 0.0758]], "relaxed_in": "r²SCAN", "starting_structure": "a calculated one from the Alexandria database"}, "ground_state": {"method": "r²SCAN", "program": "dft", "energy_above_hull_meV_per_atom": 46, "magnetic_order": "none"}, "notes_on_the_results": {"notes": ["No reliable coefficients were found. With the atoms free, the lowest eigenvalue of the elastic constants, which counts a shear's constant twice, is −45.3 GPa, and still −19.2 GPa with the vibrations and strains stiffened by their likely error, so in this method the structure is mechanically unstable. The lowest eigenvalue belongs to the strain ε₄, with x along a and y in the plane of a and b. What the strained cells gave in r²SCAN follows. Those numbers are for a cell that is held in this shape, and don't count as results. Elastic constants, with the atoms free and no field: C₁₁ = 261, C₁₂ = 68.2, C₁₃ = 105, C₃₃ = 293, C₄₄ = −22.7 and C₆₆ = 22.8 GPa. Piezoelectric stress coefficients, with x along a and y in the plane of a and b: e₁₅ = 0.14 and e₃₁ = −0.07 C/m²."]}, "run_times": {"this_property": ["r²SCAN DFPT Γ-point phonons, permittivity and Born charges with their ground state (12 atoms, 4×4×4 k-mesh, further k-points of its own for the field's response): 32 s on 16 vCPUs (Intel Xeon).", "r²SCAN single point with Berry-phase polarisation, 5 runs (12 atoms, 5×5×5 k-mesh): 13 to 31 s each on 4 vCPUs (Intel Xeon), summing to 1.8 min.", "Together these used 16 vCPU-minutes."]}}